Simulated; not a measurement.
{"formula": "Ca3Fe2O7", "space_group": "Cmc2_1", "property": "relaxed structure and formation energy", "method": {"name": "r²SCAN+U (U = 2.5 eV on Fe)", "program": "dft", "known_error": "On oxides and halides with a U in our tests, it missed measured formation enthalpies by 0.03 eV per atom and volumes by 1% on average. Its competing phases and elements may have used any of our builds. Put on one zero, their energies agreed within 0.13 meV per atom in nine of ten, but about one magnetic run in fifty ended in another state."}, "notes": ["A learned potential took the relaxation's first steps, and DFT finished it. No distortion of lower symmetry was looked for, except any that an order of spins or orbitals brings, so the crystal may be unstable against one.", "The hull is built from a list of measured and predicted phases of these elements, in the same method. Most of those were relaxed by a learned potential and then loosely by DFT, which in a few left the potential's cell as it was.", "The energies of the metals with a U, and of O₂, F₂ and Cl₂, each have a shift that is fitted to measured formation enthalpies.", "The states at the Fermi level are averaged over about 0.1 eV.", "A label such as Ca1 counts that element's sites, in the structure's order.", "The formation energy is relative to fcc Ca, Fe's fitted energy and O₂'s fitted energy.", "The relaxed crystal is itself among the listed phases, one from the Materials Project.", "r²SCAN+U can choose the wrong magnetic order, or give one to a crystal that really has none."], "caution": "Some of these results are doubtful; see the notes after them.", "structure": {"cell": {"a": 19.235, "b": 5.357, "c": 5.334}, "sites": [["Ca", "4a", 0, 0.2447, 0], ["Ca", "8b", 0.1857, 0.2387, 0.0583], ["Fe", "8b", 0.0989, 0.2514, 0.5325], ["O", "4a", 0, 0.3134, 0.5427], ["O", "8b", 0.0851, 0.03, 0.2516], ["O", "8b", 0.1094, 0.4698, 0.812], ["O", "8b", 0.1973, 0.1988, 0.5222]], "relaxed_in": "r²SCAN+U (U = 2.5 eV on Fe)", "before_relaxation": {"source": "a calculated one from the Materials Project", "space_group": "Cmc2_1", "cell": {"a": 19.284, "b": 5.324, "c": 5.287}, "sites": [["Ca", "4a", 0, 0.2466, 0], ["Ca", "8b", 0.185, 0.239, 0.0421], ["Fe", "8b", 0.0986, 0.2519, 0.5244], ["O", "4a", 0, 0.3024, 0.53], ["O", "8b", 0.087, 0.0255, 0.2484], ["O", "8b", 0.1066, 0.4744, 0.8], ["O", "8b", 0.197, 0.208, 0.519]]}}, "values": {"formation_energy_eV_per_atom": -2.408, "energy_above_hull_meV_per_atom": 0, "band_gap_eV": 0.0, "states_at_fermi_level_per_eV_per_atom": 0.1, "unenhanced_sommerfeld_coefficient_mJ_per_K2_per_mol_of_atoms": 0.23, "density_g_per_cm3": 4.16, "volume_Å3_per_atom": 11.45, "magnetic_order": "ferromagnetic", "kind_of_order_is_decided_in_this_method": false, "net_moment_μB_per_formula_unit": 8.0, "dimensions_of_bonding": 3, "is_polar": true, "nearest_neighbours_Å": {"Fe–O": 1.91, "Ca–O": 2.28}, "neighbours": {"Ca1": "12 O at 2.38 to 3.09 Å [distorted CaO₁₂ cuboctahedron]", "Ca2": "9 O (6 at 2.28 to 2.53 and 3 at 2.88 to 3.03 Å) and 3 Fe (1 at 3.03, 1 at 3.12 and 1 at 3.20 Å)", "Fe": "6 O (2 at 1.91, 1 at 1.92 and 3 at 1.93 Å) [FeO₆ octahedron]", "O1": "2 Fe at 1.93 Å (160° apart) and 4 Ca (2 at 2.38 to 2.47 and 2 at 2.92 to 3.00 Å)", "O2 and O3": "2 Fe at 1.91 to 1.93 Å (159 to 162° apart) and 3 Ca at 2.33 to 2.62 Å", "O4": "1 Fe at 1.92 Å and 5 Ca (3 at 2.28 to 2.49 and 2 at 2.88 to 3.03 Å)"}, "shortest_distances_of_other_pairs_Å": {"Ca–Ca": 3.59, "Fe–Fe": 3.77}, "lowest_mixture_of_other_formulas": [{"formula": "Ca2FeO4", "space_group": "Pbca", "share_of_atoms": 0.583, "formation_energy_eV_per_atom": -2.534, "structure_is_by_analogy": true}, {"formula": "CaFeO3", "space_group": "Pnma", "share_of_atoms": 0.417, "formation_energy_eV_per_atom": -2.231, "structure_is_from": "the Materials Project"}], "energy_above_that_mixture_meV_per_atom": -1}, "notes_on_the_results": {"notes": ["Through its 12 O, Ca1 shares faces with 6 Ca and 8 Fe, and corners with 12 Ca. Through its 9 O, Ca2 shares faces with 5 Ca and 4 Fe, edges with 4 Ca, and corners with 8 Ca and 1 Fe. Through its 6 O, Fe shares faces with 8 Ca, and corners with 1 Ca and 5 Fe (Fe–O–Fe 159 to 162°).", "Another structure of this formula, one built by analogy with a form of Ca₃Mn₂O₇, in space group Cmcm, lies 2 meV per atom above the crystal, which counts as a tie, and has nearly the same volume.", "The magnetic order is undecided, since the lowest states are too close to rank with confidence.", "Occupations of the d shells' natural orbitals, out of 1 for each spin, with U = 2.5 eV on Fe: Fe, majority 1.00 × 3, 0.87, 0.86 and minority 0.33, 0.29, 0.16 × 2, 0.15.", "The electrons with a U may settle in several states, and this is the lowest that a search found in this cell.", "It has no gap, as the valence and conduction bands overlap, by at least 0.24 eV.", "The crystal comes out as a metal with its U, which suits insulators: a U favours moments, and an order of charges or orbitals that would open a gap can be missed."]}, "run_times": {"relaxation_and_ground_state": ["The learned potential PET-OMat, first guess at the structure, which DFT may not use (24 atoms): 9 s on 4 vCPUs (Intel Xeon).", "r²SCAN+U single point, 14 runs (24 atoms): from 20 s (24 k-points, spin-polarised, light settings) to 52 s (36 k-points, spin-polarised) on 4 vCPUs (AMD EPYC), summing to 8.0 min.", "r²SCAN+U single point, 25 runs (spin-polarised): from 17 s (24 atoms, 100 k-points, light settings) to 5.8 min (96 atoms, 72 k-points, light settings) on 16 vCPUs (AMD EPYC), summing to 22 min.", "r²SCAN+U search for the lowest filling of the orbitals, 2 runs (24 atoms, 15 k-points, spin-polarised, light settings): 23 s to 2.9 min each on 4 vCPUs (AMD EPYC).", "r²SCAN+U relaxation, 4 runs (spin-polarised): from 58 s (24 atoms, 144 k-points, 6 steps) to 4.4 min (48 atoms, 168 k-points, 6 steps) on 16 vCPUs (AMD EPYC), summing to 11 min.", "r²SCAN+U single point with band energies, 4 runs (24 atoms, 336 k-points, spin-polarised): from 46 s (bands at 14 k-points) to 1.9 min (bands at 160 k-points) on 16 vCPUs (AMD EPYC), summing to 4.5 min.", "Together these used 11 vCPU-hours."]}}